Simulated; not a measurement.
{"formula": "BaPtAuSb2", "space_group": "P2_1/m", "property": "optical response and colour of a metal", "method": {"name": "r²SCAN+rVV10", "program": "dft", "known_error": "In our tests on 21 metals, its reflectance near 633 nm missed the measured one by 4 percentage points in the median, but by 19 to 28 in copper, TiN and AuAl₂, and in an earlier test by 38 in VN."}, "notes": ["The spectrum is that of independent particles, without local fields or spin–orbit coupling. The free electrons' damping isn't calculated, but taken as 0.1 eV. The transitions between bands are smeared by 0.1 eV, and their lifetimes, which would smooth peaks and dips, are left out.", "A reflectance is a flat surface's at normal incidence, and the colour is that of its mirror reflection in daylight. They and ε are means over polarisations. The film is free-standing and has that mean ε, and the sunlight is AM1.5G. The sphere is far smaller than the wavelength, and a value for a range is a mean over photon energy. The dip is the lowest clear local minimum from 390 to 750 nm, and its place is only rough.", "r²SCAN+rVV10 puts the filled d bands of Au too high, so any transitions from them begin too low, in a true metal by some tenths of an eV.", "The lowest plasmon is taken as the first energy at which ε₁ rises through zero with an ε₂ under 2, or under 5 if that zero is sharp. The strongest peak of energy loss can lie far higher. Over 8 eV ε₁ often grazes zero, so the plasmon can be many eV wide, and another zero could have counted. Its energy hasn't been tested against measurement."], "values": {"unscreened_plasma_energy_of_free_electrons_eV": 3.79, "least_unscreened_plasma_energy_over_polarisations_eV": 2.5, "polarisation_of_plasmon_and_onset": "in the direction in which the crystal conducts best", "lowest_plasmon_eV": 11.58, "interband_onset_eV": null, "reflectance_percent": {"450 nm": 45, "550 nm": 43, "633 nm": 44, "650 nm": 45}, "permittivity_at_633_nm": {"ε1": 1.4, "ε2": 11}, "dip_in_reflectance": {"wavelength_nm": 580, "reflectance_percent": 41}, "interband_ε2": {"0.5 eV": 82, "0.75 eV": 36, "1 eV": 21, "1.25 eV": 13, "1.5 eV": 10, "2 eV": 11, "3 eV": 11, "5 eV": 7.9}, "colour_CIELAB": {"L*": 72, "a*": -1, "b*": -2, "C*": 2}, "sunlight_absorbed_by_an_opaque_piece_percent": 44, "daylight_through_a_10_nm_film_percent": 35, "width_of_hyperbolic_range_eV": 0.0, "absorption_of_a_small_sphere_in_water_um2_per_um3": {"400 to 700 nm": 19, "700 to 1350 nm": 8.5}, "mean_interband_ε2_from_800_to_2500_nm": 27}, "structure": {"cell": {"a": 4.923, "b": 4.766, "c": 10.767, "beta": 91.54}, "sites": [["Ba", "2e", 0.2417, 0.25, 0.2419], ["Pt", "2e", 0.8165, 0.25, 0.0021], ["Au", "2e", 0.2536, 0.25, 0.6384], ["Sb", "2e", 0.303, 0.25, 0.893], ["Sb", "2e", 0.7495, 0.25, 0.5006]], "relaxed_in": "r²SCAN+rVV10", "starting_structure": "a calculated one from the Open Quantum Materials Database"}, "ground_state": {"method": "r²SCAN+rVV10", "program": "dft", "energy_above_hull_meV_per_atom": 95, "magnetic_order": "none"}, "notes_on_the_results": {"notes": ["The free electrons' plasma energy is 3.79 eV (4.5 along b, 4.0 nearly perpendicular to the bc plane and 2.5 at 4° from c). The plasmon is given for light polarised in the direction in which the crystal conducts best. That polarisation's ε₁ first rises through zero at 2.09 eV, but with an ε₂ of 9.2 that is too damped to count as a plasmon. The lowest zero that is sharp, or has little loss, is the plasmon at 11.58 eV.", "Up to 8 eV, the mean ε₂ of the transitions between bands has a local peak of 14 at 2.4 eV. For light polarised in the direction in which the crystal conducts best, the ε₂ of the transitions between bands is already over 1 at 0.3 eV, the lowest energy that is looked at, so no onset is given. A clear window, in which it stays under 1 just above the plasmon, is looked for only where the plasmon lies under 5 eV.", "At 633 nm, by axis, ε is −2.2 + 9.9i along b, −2.0 + 12i at 9° from a and 8.4 + 11i nearly perpendicular to the ab plane. Depending on the polarisation, the reflectance runs from 38 to 48%, a contrast of 10 points.", "The absorption of a small sphere of it in water has no strong, clear peak between 0.5 and 5 eV, but rises to 59 μm² per μm³ by 5 eV. The sphere's plasmon needs ε₁ near −3.5 and a small ε₂.", "From 2.27 eV to 5.72 eV, ε₁ is negative for one polarisation and positive for another, and that is the widest of several such stretches. But to count as hyperbolic it has to be larger in size than ε₂ in both, and no such range is 0.05 eV wide. Within that stretch it comes nearest at 3.36 eV, where ε is −2.2 + 9.3i nearly perpendicular to the bc plane and 2.9 + 7.9i at 7° from c."]}, "run_times": {"this_property": ["r²SCAN+rVV10 single point with independent-particle optics (10 atoms, 252 k-points, 126-point k-mesh for the optics, 168 bands, k·p interpolation between the k-points): 24 s on 16 vCPUs (AMD EPYC)."]}}